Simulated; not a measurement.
{"formula": "Y5AuIn4", "space_group": "P4/mmm", "property": "plasma frequency and Fermi velocity", "method": {"name": "r²SCAN", "program": "The DFT code and BoltzTraP2 26.3.1", "known_error": "In our tests on 28 metals, its plasma frequencies missed the measured ones by 13% in the median and were mostly too high, most of all in the magnets Fe and FeSn, at 1.7 and 2.6 times the measured."}, "notes": ["BoltzTraP2 interpolated the bands from 220 irreducible k-points. The sums over the Fermi surface are at 300 K, without spin–orbit coupling. The plasma frequency is Drude's, unscreened. All electrons are taken to have one mean free path λ, which isn't calculated. Correlations that make electrons heavier are left out.", "These are the figures of the magnetic order that is given, and can change much with that order."], "caution": "The crystal's structure or ground state is in some doubt; see the notes after the results.", "values": {"plasma_frequency_eV": 3.57, "rms_fermi_velocity_1e5_m_per_s": 4.67, "resistivity_times_mean_free_path_1e-16_ohm_m2": 20.5, "lowest_plasma_frequency_eV": 3.43, "highest_plasma_frequency_eV": 3.63, "resistivity_times_mean_free_path_along_best_axis_1e-16_ohm_m2": 20.0, "resistivity_times_mean_free_path_along_worst_axis_1e-16_ohm_m2": 20.7, "spin_polarisation_of_current_percent": -5}, "structure": {"cell": {"a": 3.557, "c": 20.431}, "sites": [["Y", "1a", 0, 0, 0], ["Y", "2g", 0, 0, 0.2064], ["Y", "2g", 0, 0, 0.4125], ["Au", "1d", 0.5, 0.5, 0.5], ["In", "2h", 0.5, 0.5, 0.1035], ["In", "2h", 0.5, 0.5, 0.3098]], "relaxed_in": "r²SCAN", "starting_structure": "a calculated one from the Alexandria database"}, "ground_state": {"method": "r²SCAN", "program": "dft", "energy_above_hull_meV_per_atom": 27, "magnetic_order": "ferrimagnetic", "kind_of_order_is_decided_in_this_method": false}, "notes_on_the_results": {"notes": ["The plasma frequency is 3.63 eV in the ab plane and 3.43 along c, with a root mean square of 3.57.", "The resistivity times λ is 20.7 × 10⁻¹⁶ Ω m² in the ab plane and 20.0 along c, with a harmonic mean of 20.5.", "The mean plasma frequency is 2.46 eV for the majority spin and 2.58 eV for the minority spin, which add in squares. In these sums the two spins have 0.30 and 0.28 states per eV and atom, with root-mean-square velocities of 4.49 and 4.86 × 10⁵ m/s. With one relaxation time, the current's spin polarisation is 5%, in favour of the minority spin.", "The remaining notes are on the crystal's structure and ground state.", "The magnetic order is undecided, since the lowest states are too close to rank with confidence. DFT often gives a metal weak moments that the real one lacks, so this one's may not be real."]}, "run_times": {"this_property": ["r²SCAN single point with band energies, 5 runs (10 atoms, 392 k-points, spin-polarised): from 20 s (bands at 45 k-points) to 54 s (bands at 320 k-points) on 16 vCPUs (AMD EPYC), summing to 3.0 min.", "BoltzTraP2, band interpolation and Boltzmann transport, 3 runs (10 atoms): from 8 s (17 bands, 45 irreducible k-points) to 11 s (20 bands, 220 irreducible k-points) on 4 vCPUs (AMD EPYC), summing to 30 s.", "Together these used 51 vCPU-minutes."]}}